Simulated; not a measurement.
{"formula": "AgGa8Al2", "space_group": "P4/mmm", "property": "plasma frequency and Fermi velocity", "method": {"name": "r²SCAN", "program": "The DFT code and BoltzTraP2 26.3.1", "known_error": "In our tests on 28 metals, its plasma frequencies missed the measured ones by 13% in the median and were mostly too high, most of all in the magnets Fe and FeSn, at 1.7 and 2.6 times the measured."}, "notes": ["BoltzTraP2 interpolated the bands from 1734 irreducible k-points. The sums over the Fermi surface are at 300 K, without spin–orbit coupling. The plasma frequency is Drude's, unscreened. All electrons are taken to have one mean free path λ, which isn't calculated. Correlations that make electrons heavier are left out."], "caution": "The crystal's structure or ground state is in some doubt; see the notes after the results.", "structure": {"cell": {"a": 3.996, "c": 12.241}, "sites": [["Ag", "1a", 0, 0, 0], ["Ga", "2e", 0, 0.5, 0.5], ["Ga", "2h", 0.5, 0.5, 0.3184], ["Ga", "4i", 0, 0.5, 0.1544], ["Al", "2g", 0, 0, 0.3315]], "relaxed_in": "r²SCAN", "starting_structure": "a calculated one from the Alexandria database"}, "values": {"plasma_frequency_eV": 8.9, "rms_fermi_velocity_1e5_m_per_s": 12.6, "resistivity_times_mean_free_path_1e-16_ohm_m2": 8.28, "lowest_plasma_frequency_eV": 7.03, "highest_plasma_frequency_eV": 9.71, "resistivity_times_mean_free_path_along_best_axis_1e-16_ohm_m2": 7.16, "resistivity_times_mean_free_path_along_worst_axis_1e-16_ohm_m2": 12.1}, "ground_state": {"method": "r²SCAN", "program": "dft", "energy_above_hull_meV_per_atom": 129, "magnetic_order": "none"}, "notes_on_the_results": {"notes": ["The plasma frequency is 9.71 eV in the ab plane and 7.03 along c, with a root mean square of 8.90. On their own k-mesh, these sums have 0.34 states per eV and atom at the Fermi level.", "The resistivity times λ is 7.16 × 10⁻¹⁶ Ω m² in the ab plane and 12.1 along c, with a harmonic mean of 8.28.", "The remaining notes are on the crystal's structure and ground state.", "The crystal's relaxation moved far from the starting structure."]}, "run_times": {"this_property": ["r²SCAN single point with band energies (11 atoms, 256 k-points, bands at 50 k-points): 25 s on 4 vCPUs (Intel Xeon).", "r²SCAN single point with band energies, 9 runs (11 atoms, 256 k-points): from 10 s (bands at 320 k-points) to 35 s (bands at 867 k-points) on 16 vCPUs, summing to 2.5 min.", "BoltzTraP2, band interpolation and Boltzmann transport, 5 runs (11 atoms): from 20 s (11 bands, 50 irreducible k-points) to 38 s (12 bands, 1,734 irreducible k-points) on 4 vCPUs (AMD EPYC), summing to 2.2 min.", "Together these used 50 vCPU-minutes."]}}